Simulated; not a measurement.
{"formula": "ScZrSn", "space_group": "P4/nmm", "property": "optical response and colour of a metal", "method": {"name": "r²SCAN", "program": "dft", "known_error": "In our tests on 21 metals, its reflectance near 633 nm missed the measured one by 4 percentage points in the median, but by 19 to 28 in copper, TiN and AuAl₂, and in an earlier test by 38 in VN."}, "notes": ["The spectrum is that of independent particles, without local fields or spin–orbit coupling. The free electrons' damping isn't calculated, but taken as 0.1 eV. The transitions between bands are smeared by 0.1 eV, and their lifetimes, which would smooth peaks and dips, are left out.", "A reflectance is a flat surface's at normal incidence, and the colour is that of its mirror reflection in daylight. They and ε are means over polarisations. The film is free-standing and has that mean ε, and the sunlight is AM1.5G. The sphere is far smaller than the wavelength, and a value for a range is a mean over photon energy.", "The lowest plasmon is taken as the first energy at which ε₁ rises through zero with an ε₂ under 2, or under 5 if that zero is sharp. The strongest peak of energy loss can lie far higher. Over 8 eV ε₁ often grazes zero, so the plasmon can be many eV wide, and another zero could have counted. Its energy hasn't been tested against measurement."], "structure": {"origin_choice": 2, "cell": {"a": 4.254, "c": 7.888}, "sites": [["Sc", "2c", 0.25, 0.25, 0.336], ["Zr", "2a", 0.75, 0.25, 0], ["Sn", "2c", 0.25, 0.25, 0.7175]], "relaxed_in": "r²SCAN", "starting_structure": "a calculated one from the Alexandria database"}, "values": {"unscreened_plasma_energy_of_free_electrons_eV": 2.76, "least_unscreened_plasma_energy_over_polarisations_eV": 1.44, "polarisation_of_plasmon_and_onset": "across c", "lowest_plasmon_eV": 15.24, "interband_onset_eV": null, "reflectance_percent": {"450 nm": 47, "550 nm": 56, "633 nm": 54, "650 nm": 54}, "permittivity_at_633_nm": {"ε1": 4.5, "ε2": 24}, "interband_ε2": {"0.5 eV": 37, "0.75 eV": 30, "1 eV": 22, "1.25 eV": 21, "1.5 eV": 22, "2 eV": 23, "3 eV": 10, "5 eV": 8.5}, "colour_CIELAB": {"L*": 79, "a*": -5, "b*": 7, "C*": 8}, "sunlight_absorbed_by_an_opaque_piece_percent": 47, "daylight_through_a_10_nm_film_percent": 21, "width_of_hyperbolic_range_eV": 0.0, "absorption_of_a_small_sphere_in_water_um2_per_um3": {"400 to 700 nm": 17, "700 to 1350 nm": 5.1}, "mean_interband_ε2_from_800_to_2500_nm": 26}, "ground_state": {"method": "r²SCAN", "program": "dft", "energy_above_hull_meV_per_atom": 1, "magnetic_order": "none"}, "notes_on_the_results": {"notes": ["The free electrons' plasma energy is 2.76 eV (3.2 across c and 1.4 along c). The plasmon is given for light polarised across c, where the crystal conducts best. That polarisation's ε₁ first rises through zero at 1.07 eV, but with an ε₂ of 22 that is too damped to count as a plasmon. The lowest zero that is sharp, or has little loss, is the plasmon at 15.24 eV.", "Up to 8 eV, the mean ε₂ of the transitions between bands has local peaks of 38 at 0.6 eV, 13 at 3.6 eV and 10 at 5.5 eV. For light polarised across c, the ε₂ of the transitions between bands is already over 1 at 0.3 eV, the lowest energy that is looked at, so no onset is given. A clear window, in which it stays under 1 just above the plasmon, is looked for only where the plasmon lies under 5 eV.", "Between 0.5 and 5 eV, a small sphere of it in water absorbs with its most prominent peak at 3.16 eV, where its cross-section for each volume is 32 μm² per μm³ and ε is 0.18 + 7.5i for the polarisation that absorbs most. By 5 eV that cross-section has risen further, to 45. The sphere's plasmon needs ε₁ near −3.5 and a small ε₂.", "From 5.16 eV to 6.30 eV, ε₁ is negative for one polarisation and positive for another, and that is the widest of several such stretches. But to count as hyperbolic it has to be larger in size than ε₂ in both, and no such range is 0.05 eV wide. Within that stretch it comes nearest at 5.88 eV, where ε is −2.9 + 8.6i across c and 4.1 + 8.9i along c."]}, "run_times": {"this_property": ["r²SCAN single point with independent-particle optics (6 atoms, 392 k-points, 61 empty bands): 9.3 min on 4 vCPUs (AMD EPYC)."]}}